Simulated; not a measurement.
{"formula": "YHfCu10", "space_group": "Pmmm", "property": "relaxed structure and formation energy", "method": {"name": "r²SCAN", "program": "dft", "known_error": "On alloys and other crystals with few anions or none in our tests, it missed measured formation enthalpies by 0.05 eV per atom and volumes by 1.5% on average. Its competing phases and elements may have used any of our builds. Put on one zero, their energies agreed within 0.13 meV per atom in nine of ten, but about one magnetic run in fifty ended in another state."}, "notes": ["A learned potential took the relaxation's first steps, and DFT finished it. No distortion of lower symmetry was looked for, except any that an order of spins or orbitals brings, so the crystal may be unstable against one.", "The values with spin–orbit coupling rest on a further run, with no atom moved. All the others leave it out.", "The hull is built from a list of measured and predicted phases of these elements, in the same method. Most of those were relaxed by a learned potential and then loosely by DFT, which in a few left the potential's cell as it was.", "In our tests the cohesive energies of 22 transition metals missed by 0.4 eV per atom on average, and a compound carries its elements' errors in proportion.", "The states at the Fermi level are averaged over about 0.1 eV.", "A label such as Cu1 counts that element's sites, in the structure's order.", "The formation energy is relative to hcp Y (ferromagnetic in r²SCAN, unlike the real metal; the moments lower that metal by about 40 meV per Y atom), hcp Hf and fcc Cu.", "Our list of phases has no other structure of this formula, so none was compared."], "structure": {"cell": {"a": 4.045, "b": 4.887, "c": 8.494}, "sites": [["Y", "1a", 0, 0, 0], ["Hf", "1g", 0, 0.5, 0.5], ["Cu", "1d", 0.5, 0, 0.5], ["Cu", "1f", 0.5, 0.5, 0], ["Cu", "2q", 0, 0, 0.3402], ["Cu", "2r", 0, 0.5, 0.1754], ["Cu", "4v", 0.5, 0.2543, 0.2576]], "relaxed_in": "r²SCAN", "before_relaxation": {"source": "a calculated one from the Alexandria database", "space_group": "Pmmm", "cell": {"a": 4.088, "b": 4.97, "c": 8.549}, "sites": [["Y", "1a", 0, 0, 0], ["Hf", "1g", 0, 0.5, 0.5], ["Cu", "1d", 0.5, 0, 0.5], ["Cu", "1f", 0.5, 0.5, 0], ["Cu", "2q", 0, 0, 0.3408], ["Cu", "2r", 0, 0.5, 0.176], ["Cu", "4v", 0.5, 0.2542, 0.2575]]}}, "values": {"formation_energy_eV_per_atom": -0.11, "energy_above_hull_meV_per_atom": 54, "cohesive_energy_eV_per_atom": 4.23, "band_gap_eV": 0.0, "states_at_fermi_level_per_eV_per_atom": 0.62, "unenhanced_sommerfeld_coefficient_mJ_per_K2_per_mol_of_atoms": 1.46, "density_g_per_cm3": 8.93, "volume_Å3_per_atom": 13.99, "magnetic_order": "none", "formation_energy_with_spin_orbit_eV_per_atom": -0.11, "band_gap_with_spin_orbit_eV": 0.0, "states_at_fermi_level_with_spin_orbit_per_eV_per_atom": 0.62, "dimensions_of_bonding": 3, "is_polar": false, "nearest_neighbours_Å": {"Cu–Cu": 2.4, "Hf–Cu": 2.76, "Y–Cu": 2.86}, "neighbours": {"Y": "18 Cu at 2.86 to 3.23 Å", "Hf": "18 Cu at 2.76 to 3.17 Å", "Cu1": "8 Cu (4 at 2.40 and 4 at 2.44 Å) and 4 Hf at 3.17 Å [distorted icosahedron]", "Cu2": "8 Cu (4 at 2.50 and 4 at 2.51 Å) and 4 Y at 3.17 Å [icosahedron]", "Cu3": "9 Cu at 2.44 to 2.82 Å, 2 Hf at 2.79 Å and 1 Y at 2.89 Å", "Cu4": "9 Cu (6 at 2.45 to 2.51 and 3 at 2.82 to 2.98 Å), 1 Hf at 2.76 Å and 2 Y at 2.86 Å", "Cu5": "8 Cu at 2.40 to 2.50 Å, 2 Hf at 3.13 Å and 2 Y at 3.23 Å [icosahedron]"}, "lowest_mixture_of_other_formulas": [{"formula": "HfCu5", "space_group": "F-43m", "share_of_atoms": 0.5, "formation_energy_eV_per_atom": -0.133, "structure_is_by_analogy": true}, {"formula": "YCu5", "space_group": "P6/mmm", "share_of_atoms": 0.5, "formation_energy_eV_per_atom": -0.194, "structure_is_from": "the Materials Project"}], "energy_above_that_mixture_meV_per_atom": 54}, "notes_on_the_results": {"notes": ["No lower state came from starting with parallel spins."]}, "run_times": {"relaxation_and_ground_state": ["The learned potential PET-MAD, first guess at the structure, which DFT may not use (12 atoms): 19 s on 4 vCPUs (Intel Xeon).", "r²SCAN single point, 5 runs (12 atoms): from 16 s (180 k-points, spin-polarised, light settings) to 29 s (60 k-points, spin-polarised) on 4 vCPUs, summing to 98 s.", "r²SCAN relaxation (12 atoms, 252 k-points, 5 steps): 17 s on 16 vCPUs (Intel Xeon).", "r²SCAN single point with band energies (12 atoms, 252 k-points, bands at 236 k-points): 27 s on 16 vCPUs (Intel Xeon).", "r²SCAN single point with density of states (12 atoms, 108 k-points, 864-point k-mesh for the density of states): 18 s on 16 vCPUs (Intel Xeon).", "r²SCAN+SOC single point with density of states (12 atoms, 108 k-points, 864-point k-mesh for the density of states): 27 s on 16 vCPUs (AMD EPYC).", "Together these used 32 vCPU-minutes."]}}